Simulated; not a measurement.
{"formula": "TiSnO3", "space_group": "R-3", "property": "point defect", "of": {"defect": "interstitial O"}, "method": {"name": "HSE06 supercell at one k-point, with the atoms held where r²SCAN+rVV10 left them after a search in PBEsol, and corrected for its size", "program": "VASP 6.6.1, with our DFT code for the band gap and the permittivities, and pydefect 0.10.1 for the correction"}, "notes": ["Charges from 0 to −2 were calculated, in a supercell of 60 atoms whose images lie 10.1 Å apart. There, at one mean-value k-point, away from Γ, VASP relaxed seven defect structures with PBEsol, and then, with r²SCAN+rVV10, the best at each charge that the defect held. A relaxation stops, often at its first step in the second functional, once it is predicted to gain under 4 meV more in the first or 8 meV in the second, and that gain is counted. One that runs out of steps may have up to 50 meV left. The size correction (after Kumagai and Oba) uses a static permittivity of 10 to 30 by axis.", "VASP then ran HSE06 on four of the defect's structures and on the perfect cell, with the atoms held. Those are the states that were stable in r²SCAN or might become so, and the hybrid hasn't tested any other charge. The valence-band top is the perfect cell's highest level, moved by r²SCAN's step from its k-point to the true top, and the gap of 1.9 eV is HSE06's by our DFT code. These values leave out spin–orbit coupling, which hardly changes the ground state's gap.", "Only its likeliest places were calculated, so a lower one may have been missed. Only the nearest neighbours are listed, so longer bonds may be left out.", "The remaining notes are on the crystal's structure and ground state.", "The gap in r²SCAN+rVV10 is typically 20 to 30% too narrow, by our tests."], "structure": {"cell": {"a": 5.061, "c": 20.541}, "sites": [["Ti", "6c", 0, 0, 0.1701], ["Sn", "6c", 0, 0, 0.393], ["O", "18f", 0.0012, 0.3554, 0.5519]], "relaxed_in": "r²SCAN+rVV10", "starting_structure": "a calculated one from the Materials Project"}, "values": {"host_band_gap_eV": 1.89, "stable_charges": [0, -2], "further_charges_may_be_stable": true, "transition_levels": [{"charges": "0/-2", "above_valence_band_eV": 1.1, "below_conduction_band_eV": 0.79}]}, "ground_state": {"method": "r²SCAN+rVV10", "program": "our DFT code", "energy_above_hull_meV_per_atom": 27, "magnetic_order": "none"}, "notes_on_the_results": {"notes": ["As the Fermi level rises through the gap, the defect's charge goes from 0 to −2. (0/−2) lies 1.10 eV above the valence-band top and 0.79 eV below the conduction-band bottom. It takes more than one electron at once (negative U), and there the charge −1 lies 0.36 eV higher. No positive state was found to be stable in the gap.", "Counting from the valence-band top, the study from r²SCAN+rVV10's energies, in the same gap, has (0/−2) at 0.87 eV.", "At a charge of −2, it has 3 Sn at 2.14 to 2.26 Å and 1 O at 2.58 Å, and one Sn atom has moved 0.7 Å towards it. At a charge of 0, it has 2 Sn at 1.93 to 2.20 Å.", "No run was made at a positive charge, since the search stops where PBEsol shows no level of the defect's own for more holes, so such a state isn't ruled out."], "on_the_method": {"known_error": "This sort of defect wasn't checked systematically, but donors' levels deeper than 0.1 eV were 0.3 eV from measured ones on average, and anion vacancies' 0.5 eV."}}, "run_times": {"this_property": ["Our DFT code, r²SCAN single point, 2 runs (10 atoms): 6 s (81 k-points) and 10 s (256 k-points) on 4 vCPUs (AMD EPYC).", "Our DFT code, r²SCAN single point with band energies, 3 runs (10 atoms, 81 k-points): from 8 s (bands at 33 k-points) to 10 s (bands at 69 k-points) on 4 vCPUs (AMD EPYC), summing to 26 s.", "Our DFT code, HSE06 single point with band energies (10 atoms, 108 k-points, bands at 2 k-points): 52 s on 16 vCPUs (Intel Xeon).", "Our DFT code, r²SCAN single point with band energies (10 atoms, 196 k-points, bands at 4 k-points): 5 s on 4 vCPUs (AMD EPYC 9R45).", "Our DFT code, r²SCAN DFPT Γ-point phonons, permittivity and Born charges with their ground state (10 atoms, 108 k-points, further k-points of its own for the field's response): 67 s on 4 vCPUs (Intel Xeon 6975P-C).", "pydefect, finite-size charge corrections, 14 runs: 2 to 4 s each on 4 vCPUs, summing to 36 s.", "Its runs, timed or not, include those on the perfect crystal, and the semilocal search for the defect's structures."]}}